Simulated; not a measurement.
{"formula": "TaTe2", "space_group": "C2/m", "property": "one free layer's structure and bands, and the energy to peel it off the crystal", "method": {"name": "r²SCAN+rVV10, with HSE06 for the gap that is marked so", "program": "dft", "known_error": "In our tests its exfoliation energies lay within the wide scatter of measurements for three crystals and 35% under the one measurement for a fourth, the gaps of 11 monolayers were on average a fifth narrower than tunnelling spectra give on a substrate (which itself narrows them), and the ionisation energies of three dichalcogenides were within 0.15 eV of the usual values on a substrate, so that with the narrow gaps their affinities came out 0.4 to 0.6 eV too large, while wide-gap BN's ionisation energy was 1.5 eV too small. Those tests were all without HSE06."}, "notes": ["Here k is in the reciprocal vectors of the layer's cell.", "The layer's other figures leave out spin–orbit coupling.", "The shortest contact between the crystal's layers is Te–Te.", "The layer was relaxed with about 14 Å of vacuum between its images, keeping its symmetry, and wasn't tested for distortions or unstable vibrations. Its cell is converged to about 0.3% by its stress, with any steps made between relaxations in fixed cells.", "The space group and the ground state are the bulk crystal's, as are the sizes of the errors in the later notes, though their warnings about the method hold for the layer too.", "The remaining notes are on the crystal's structure and ground state.", "A crystal with this formula and space group has been made, but this one began from another, predicted structure, and needn't have the same arrangement of atoms."], "caution": "Some of these results are doubtful; see the notes after them.", "structure": {"free_layer": {"layer_group_in_its_standard_setting": "c2/m11", "cell": {"a": 3.664, "b": 6.792, "gamma": 105.65}, "columns": ["element", "x", "y", "height_Å"], "atoms": [["Ta", 0.8917, 0.7833, -0.353], ["Ta", 0.1083, 0.2167, 0.353], ["Te", 0.263, 0.526, -1.677], ["Te", 0.5243, 0.0486, -1.676], ["Te", 0.4757, 0.9514, 1.676], ["Te", 0.737, 0.474, 1.677]], "relaxed_in": "r²SCAN+rVV10"}, "bulk_crystal": {"cell": {"a": 13.166, "b": 3.659, "c": 7.365, "beta": 111.23}, "sites": [["Ta", "4i", 0.1179, 0, 0.0509], ["Te", "4i", 0.2148, 0, 0.7574], ["Te", "4i", 0.4746, 0, 0.7561]], "relaxed_in": "r²SCAN+rVV10", "starting_structure": "a calculated one from the Alexandria database"}}, "values": {"exfoliation_energy_meV_per_Å2": 20.9, "exfoliation_energy_meV_per_atom": 84, "exfoliation_energy_from_a_better_stacking_meV_per_Å2": 21.4, "layer_band_gap_eV": 0.23, "layer_gap_is_direct": false, "layer_least_direct_gap_eV": 0.49, "layer_valence_top_at": "k = (0, 0.5)", "layer_conduction_bottom_at": "a point near k = (0.42, 0.29)", "layer_band_gap_hse06_eV": 0.44, "layer_band_gap_with_spin_orbit_eV": 0.19, "layer_ionisation_energy_eV": 4.73, "layer_electron_affinity_eV": 4.51, "layer_magnetic_order": "none", "layer_thickness_between_outermost_nuclei_Å": 3.35, "layer_strain_when_freed_percent": {"least": -0.7, "greatest": 0.1}, "layer_spacing_in_the_crystal_Å": 6.87, "shortest_contact_between_layers_Å": 4.06}, "ground_state": {"method": "r²SCAN+rVV10", "program": "dft", "energy_above_hull_meV_per_atom": 35, "magnetic_order": "none"}, "notes_on_the_results": {"notes": ["By an estimate from runs of rigid layers, the crystal would gain 0.5 meV/Å² by sliding its layers to another stacking.", "Where the edges lie is less sure than the gap, since other valleys may come close.", "In HSE06, by the DFT code, at the same positions and without spin–orbit coupling, the layer's gap is 0.44 eV, indirect by 0.35 eV. The crystal's gap in HSE06 is 0.22 eV.", "In the DFT code's r²SCAN+rVV10, the layer's gap is 0.19 eV with spin–orbit coupling and 0.23 eV without. The gaps alone don't show whether it has inverted the bands.", "The remaining notes are on the crystal's structure and ground state.", "The crystal lies 35 meV per atom above another structure of this formula, one from the Materials Project in space group C2/m too but with its atoms arranged differently.", "The ground state's bands, in r²SCAN+rVV10, touch or overlap only slightly, and that functional can close a real gap."]}, "run_times": {"this_property": ["r²SCAN+rVV10 single point, 7 runs (6 atoms): from 18 s (120 k-points, spin-polarised, cell with vacuum) to 28 s (1,200 k-points) on 16 vCPUs (AMD EPYC), summing to 2.8 min.", "r²SCAN+rVV10 single point, 3 runs (6 atoms, cell with vacuum): from 10 s (45 k-points) to 24 s (120 k-points) on 4 vCPUs (AMD EPYC), summing to 47 s.", "r²SCAN+rVV10 relaxation in a fixed cell, 4 runs (6 atoms, 120 k-points, cell with vacuum): from 16 s (5 steps) to 19 s (4 steps) on 16 vCPUs (AMD EPYC), summing to 71 s.", "r²SCAN+rVV10 single point with band energies, 2 runs (6 atoms, 45 k-points, bands at 106 k-points, cell with vacuum): 12 to 16 s each on 16 vCPUs (AMD EPYC).", "r²SCAN+rVV10 single point with band energies, 2 runs (6 atoms, 45 k-points, bands at 35 k-points, cell with vacuum): 23 to 28 s each on 4 vCPUs (AMD EPYC).", "HSE06 single point with band energies, 2 runs (6 atoms, 40 k-points, cell with vacuum): 28 s (bands at 7 k-points) and 28 s (bands at 5 k-points) on 32 vCPUs (AMD EPYC).", "HSE06 single point with band energies, 2 runs (6 atoms, 108 k-points): 25 s (bands at 7 k-points) and 28 s (bands at 5 k-points) on 16 vCPUs (AMD EPYC).", "HSE06 single point (6 atoms, 40 k-points, cell with vacuum): 67 s on 32 vCPUs (AMD EPYC).", "HSE06 single point (6 atoms, 108 k-points): 44 s on 16 vCPUs (AMD EPYC).", "r²SCAN+rVV10+SOC single point with band energies, 2 runs (6 atoms, 40 k-points, cell with vacuum): 13 s (bands at 11 k-points) and 16 s (with a search for the band edges over many further k-points) on 16 vCPUs (AMD EPYC).", "Together these used 2.9 vCPU-hours."]}}